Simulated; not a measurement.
{"formula": "Na2B2Se7", "space_group": "C2/c", "property": "Bader charges", "method": {"name": "r²SCAN, with Bader's analysis of the density", "program": "our DFT code", "known_error": "In our tests on over 100 crystals, our DFT code's and VASP's mean charges of an element differed by 0.01 e in the median, and by about 0.3 e at most, in perchlorates, where our DFT code's match a calculation with all the electrons."}, "notes": ["Sites are numbered by element in the order of the structure's list, and are given only where an element's atoms differ by 0.05 e or more.", "A Bader charge is not an oxidation state: in a salt it's usually smaller, and in an alloy it also counts how the atoms share the space.", "Our own script averages the atoms' charges, and gives any maximum of the density on a bond between two like atoms of a non-metal or metalloid to those atoms.", "The remaining notes are on the crystal's structure and ground state.", "The gap in r²SCAN is typically 20 to 30% too narrow, by our tests."], "structure": {"cell": {"a": 14.981, "b": 6.766, "c": 11.95, "beta": 119.25}, "sites": [["Na", "8f", 0.1081, 0.2193, 0.0402], ["B", "8f", 0.1175, 0.2824, 0.3501], ["Se", "4e", 0, 0.4795, 0.25], ["Se", "8f", 0.0868, 0.003, 0.2753], ["Se", "8f", 0.1227, 0.3172, 0.5224], ["Se", "8f", 0.2378, 0.3886, 0.3323]], "relaxed_in": "r²SCAN", "starting_structure": "a measured one from the Crystallography Open Database"}, "values": {"mean_charges_e": {"Na": 0.88, "B": 0.87, "Se": -0.5}, "charges_of_unlike_sites_e": {"Se1": -0.64, "Se2": -0.45, "Se3": -0.5, "Se4": -0.48}, "mean_basin_volumes_Å3": {"Na": 11.3, "B": 6.4, "Se": 32.5}}, "ground_state": {"method": "r²SCAN", "program": "our DFT code", "energy_above_hull_meV_per_atom": 0, "magnetic_order": "none"}, "run_times": {"this_property": ["Our DFT code, r²SCAN single point with Bader charges (22 atoms, 72 k-points): 20 s on 16 vCPUs (AMD EPYC)."]}}